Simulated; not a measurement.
{"conductor": "W (bcc)", "boundary": "Σ57 (445)[1-10] symmetric tilt boundary", "disorientation_deg": 61.1, "series": ["The resistance of grain boundaries in W (bcc): symmetric tilt about [1-10]", "The resistance of the Σ57 (445)[1-10] symmetric tilt boundary in cubic conductors"], "method": "Landauer transmission at zero bias between two semi-infinite perfect crystals, from plane-wave PAW DFT in our DFT code, in r²SCAN, PBEsol, LAK (the meta-GGA of Lebeda, Aschebrock and Kümmel) and PBEsol+SOC (with spin–orbit coupling), all on one structure. The junction's potential comes from a slab of 236 atoms, with about 15 Å or more of each crystal, k-points that span 38 Å or more, a Gaussian smearing of 0.1 eV and no search for lower electronic states. Each crystal's potential comes from a bulk run of its own. The plane waves fade out smoothly around 330 eV in r²SCAN, 330 eV in PBEsol, 570 eV in LAK and 330 eV in PBEsol+SOC. The conductance per area, G, is averaged over the electrons' energies at 300 K, with the atoms at rest, and is summed over 397 inequivalent k-points in r²SCAN, which the program refined. With G₁ and G₂ the perfect crystals' ballistic conductances, the specific resistance is 1/G − (1/G₁ + 1/G₂)/2, a formula that takes the arriving electrons' directions to be randomised. 1 fΩ m² is 10⁻¹⁵ Ω m². In r²SCAN, PBEsol, LAK and PBEsol+SOC we left out the program's second self-consistent run, at 300 K and on refined k-points.", "structure_found_by": "The clean boundary is flat, ordered and at 0 K. 1,990 trials on interatomic potentials, ranked by the learned potential PET-MAD, proposed its forms. r²SCAN relaxed the best in a periodic bicrystal, whose boundaries are about 14 Å apart, and this is the lowest that ended soundly, or the simplest that ties with it. It was then set between two perfect crystals at r²SCAN's lattice, which were held at the offset of that bicrystal's grains, and r²SCAN relaxed the 20 Å between them again, in a slab with about 7 Å or more of each.", "tests": "On 15 ordered grain boundaries in 11 conductors, 25 Å of each crystal in the slab changed the resistance by at most 0.5%. Relaxing a region about 10 Å thicker around each of those boundaries changed its resistance by at most 2%. As a second code, SIESTA with TBtrans repeated 200 of our smaller ordered boundaries in PBEsol, on the same structures and by the same formula. Of those, 95 had a guest, and 183 were drawn at random. It gave no result on 2 more. Our DFT code's whole resistance differed from SIESTA's by a median 1.3%, and by at most 20%.", "lab_check": "This method missed its lab check. As a share of what measured polycrystals show for each boundary crossed, which is itself uncertain by up to twofold, the median resistance of clean coincidence boundaries was about 90% in Al, 20% in Cu and 20% in Ni. Against less certain measurements it was about 50% in Au and 80% in Mo. Aluminium's coherent twin resisted 9 times as much as in its one measurement, in each of two programs. Earlier studies by this method missed too, as real boundaries in bulk metals resisted more than the calculated ones.", "doubts": ["Some of these results are doubtful; see the notes after them."], "results": {"r²SCAN": {"specific_resistance_fOhm_m2": 1.4, "conductance_per_fOhm_m2": 0.3863, "perfect_crystal's_ballistic_conductance_per_fOhm_m2": 0.843, "percent_of_channels_reflected": 54.2, "program's_estimate_of_the_k_sum's_error_in_the_conductance_percent": 1.0}, "PBEsol": {"specific_resistance_fOhm_m2": 1.23, "conductance_per_fOhm_m2": 0.433, "perfect_crystal's_ballistic_conductance_per_fOhm_m2": 0.927, "percent_of_channels_reflected": 53.3, "program's_estimate_of_the_k_sum's_error_in_the_conductance_percent": 0.9}, "LAK": {"specific_resistance_fOhm_m2": 1.83, "conductance_per_fOhm_m2": 0.3128, "perfect_crystal's_ballistic_conductance_per_fOhm_m2": 0.734, "percent_of_channels_reflected": 57.4, "program's_estimate_of_the_k_sum's_error_in_the_conductance_percent": 1.0}, "PBEsol+SOC": {"specific_resistance_fOhm_m2": 1.43, "conductance_per_fOhm_m2": 0.3717, "perfect_crystal's_ballistic_conductance_per_fOhm_m2": 0.792, "percent_of_channels_reflected": 53.1, "program's_estimate_of_the_k_sum's_error_in_the_conductance_percent": 1.0}}, "range_across_methods_as_percent_of_their_mean": 40.9, "resistivity_that_one_such_boundary_across_a_line_every_10_nm_would_add_uOhm_cm": {"r²SCAN": 14.0, "PBEsol": 12.3, "LAK": 18.3, "PBEsol+SOC": 14.3}, "copper_calculated_likewise": {"boundary": "Σ5 (210)[001] symmetric tilt boundary", "specific_resistance_fOhm_m2": {"r²SCAN": 0.142, "PBEsol": 0.14, "LAK": 0.146}, "this_boundary's_over_that": {"r²SCAN": 9.9, "PBEsol": 8.8, "LAK": 13}}, "the_boundary": {"about": "In r²SCAN, for the clean boundary in the periodic bicrystal. A bond joins atoms within 3.83 Å. An atom is disturbed if its neighbours lie, as a root mean square, over a tenth of the shortest bond from their places in either grain.", "lattice_constants_A": [3.169, 3.169, 3.169], "energy_J_m2": 2.698, "excess_volume_A3_per_A2": 0.31, "repeat's_area_A2": 75.8, "the_boundary's_plane_is": "no mirror or glide plane", "disturbed_atoms_per_nm2": 29.0, "net_bonds_missing_per_nm2": 15.8, "shortest_distances_A": {"bicrystal": {"W–W": 2.42}, "bulk": {"W–W": 2.74}}}, "its_electrons": {"method": "r²SCAN", "percent_reflected_at_0.15_eV_below_the_Fermi_level_at_it_and_0.15_eV_above": [52, 54, 58], "least_and_most_Bader_charge_e": {"between_the_crystals": {"W": [-0.24, 0.17]}, "in_the_lower_crystal": {"W": 0.0}}}, "structure": {"repeat_in_the_plane_A": [[4.4816, 0.0, 0.0], [-2.2408, 16.9178, 0.0]], "lower_crystal": {"fills_the_heights_below_A": 4.227, "vectors_A": [[-4.4816, 0.0, 0.0], [2.2408, -16.9178, 0.0], [-2.2408, 6.5297, 0.2099]], "atoms_A": [["W", 3.361, 7.005, 7.06]]}, "atoms_between_A": [["W", 3.361, 6.707, 4.336], ["W", 1.12, 13.246, 4.544], ["W", 1.12, 2.846, 4.756], ["W", -1.12, 9.378, 4.956], ["W", 1.12, 15.907, 5.184], ["W", 1.12, 5.512, 5.381], ["W", -1.12, 12.056, 5.589], ["W", 3.361, 1.653, 5.805], ["W", 1.12, 8.19, 6.001], ["W", -1.12, 14.721, 6.224], ["W", 3.361, 4.316, 6.424], ["W", 1.12, 10.865, 6.62], ["W", 1.12, 0.463, 6.861], ["W", 3.361, 6.995, 7.046], ["W", 1.12, 13.536, 7.284], ["W", 1.12, 3.122, 7.488], ["W", -1.12, 9.672, 7.677], ["W", 1.12, 16.197, 7.912], ["W", 1.12, 5.797, 8.078], ["W", -1.12, 12.356, 8.322], ["W", 3.361, 1.942, 8.552], ["W", 1.12, 8.477, 8.719], ["W", -1.12, 15.017, 8.987], ["W", 3.361, 4.607, 9.154], ["W", 1.12, 11.15, 9.325], ["W", 1.12, 0.759, 9.622], ["W", 3.361, 7.3, 9.775], ["W", 1.12, 13.824, 10.038], ["W", 1.12, 3.418, 10.226], ["W", -1.12, 9.968, 10.39], ["W", 1.12, 16.487, 10.643], ["W", 1.12, 6.089, 10.757], ["W", -1.12, 12.668, 11.082], ["W", 3.361, 2.251, 11.313], ["W", 1.12, 8.757, 11.468], ["W", -1.12, 15.28, 11.743], ["W", 3.361, 4.879, 11.853], ["W", 1.12, 11.395, 11.903], ["W", 1.12, 1.103, 12.365], ["W", 3.361, 7.67, 12.525], ["W", 1.12, 14.149, 12.922], ["W", 1.12, 3.676, 13.006], ["W", -1.12, 10.297, 13.118], ["W", 1.12, 16.816, 13.222], ["W", 1.12, 6.354, 13.264], ["W", 1.12, 11.862, 14.315], ["W", 3.361, 2.632, 14.39], ["W", 3.361, 5.306, 14.458], ["W", -1.12, 15.755, 14.453], ["W", 1.12, 9.162, 14.52], ["W", -1.12, 13.143, 15.043], ["W", 1.12, 6.69, 15.665], ["W", 3.361, 0.123, 15.697], ["W", -1.12, 10.465, 15.811], ["W", 1.12, 3.947, 15.865], ["W", 1.12, 14.366, 16.071], ["W", 3.361, 7.878, 16.445], ["W", 1.12, 1.358, 16.515], ["W", 1.12, 11.683, 16.854], ["W", 3.361, 5.15, 17.084], ["W", -1.12, 15.54, 17.183], ["W", 1.12, 9.05, 17.475], ["W", 3.361, 2.513, 17.567], ["W", -1.12, 12.901, 17.824], ["W", 1.12, 6.338, 18.173], ["W", 1.12, 16.738, 18.269], ["W", -1.12, 10.226, 18.511], ["W", 1.12, 3.665, 18.669], ["W", 1.12, 14.076, 18.873], ["W", 3.361, 7.553, 19.151], ["W", 1.12, 1.022, 19.279], ["W", 1.12, 11.421, 19.552], ["W", 3.361, 4.854, 19.764], ["W", -1.12, 15.264, 19.929], ["W", 1.12, 8.74, 20.193], ["W", 3.361, 2.194, 20.352], ["W", -1.12, 12.602, 20.587], ["W", 1.12, 6.047, 20.833], ["W", 1.12, 16.448, 20.992], ["W", -1.12, 9.923, 21.233], ["W", 1.12, 3.371, 21.42], ["W", 1.12, 13.785, 21.629], ["W", 3.361, 7.243, 21.87], ["W", 1.12, 0.712, 22.046], ["W", 1.12, 11.112, 22.275], ["W", 3.361, 4.561, 22.481], ["W", -1.12, 14.966, 22.678], ["W", 1.12, 8.435, 22.91], ["W", 3.361, 1.898, 23.099], ["W", -1.12, 12.298, 23.311], ["W", 1.12, 5.752, 23.534], ["W", 1.12, 16.152, 23.727], ["W", -1.12, 9.626, 23.951], ["W", 1.12, 3.083, 24.148]], "upper_crystal": {"fills_the_heights_above_A": 24.262, "vectors_A": [[4.4816, 0.0, 0.0], [-2.2408, 16.9178, 0.0], [2.2408, -6.5297, 0.2099]], "atoms_A": [["W", -1.12, 9.913, 21.219]]}}, "notes_on_the_results": {"doubts": ["In the transmission's longer slab r²SCAN leaves a force of 0.15 eV/Å on a relaxed atom."]}, "run_times": ["r²SCAN relaxation between two leads, in our DFT code (160 atoms): 29 s on one H100.", "r²SCAN transmission in our DFT code (236 atoms): 449 s on one H100.", "PBEsol transmission in our DFT code (236 atoms): 33,598 s on 32 vCPUs (Intel Xeon).", "LAK transmission in our DFT code (236 atoms): 16,065 s on 32 vCPUs (AMD EPYC).", "PBEsol+SOC transmission in our DFT code (236 atoms): 2,469 s on one H100."]}